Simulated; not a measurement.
{"formula": "CrMn2Fe5", "space_group": "I4/mmm", "property": "plasma frequency and Fermi velocity", "method": {"name": "r²SCAN", "program": "The DFT code and BoltzTraP2 26.3.1", "known_error": "In our tests on 28 metals, its plasma frequencies missed the measured ones by 13% in the median and were mostly too high, most of all in the magnets Fe and FeSn, at 1.7 and 2.6 times the measured."}, "notes": ["BoltzTraP2 interpolated the bands from 453 irreducible k-points. The sums over the Fermi surface are at 300 K, without spin–orbit coupling. The plasma frequency is Drude's, unscreened. All electrons are taken to have one mean free path λ, which isn't calculated. Correlations that make electrons heavier are left out.", "These are the figures of the magnetic order that is given, and can change much with that order.", "The remaining notes are on the crystal's structure and ground state.", "r²SCAN puts the magnetic metals Cr, Fe and Co too low in energy beside many of their compounds, so one that has been made can seem unstable, most of all where that element is among its competing phases.", "r²SCAN can give a metal moments that are too large, or that the real one lacks, and can choose the wrong order."], "structure": {"cell": {"a": 5.891, "c": 5.68}, "sites": [["Cr", "2a", 0, 0, 0], ["Mn", "4c", 0, 0.5, 0], ["Fe", "2b", 0, 0, 0.5], ["Fe", "8f", 0.25, 0.25, 0.25]], "relaxed_in": "r²SCAN", "starting_structure": "a calculated one from the Alexandria database"}, "values": {"plasma_frequency_eV": 3.89, "rms_fermi_velocity_1e5_m_per_s": 3.07, "resistivity_times_mean_free_path_1e-16_ohm_m2": 12.0, "lowest_plasma_frequency_eV": 3.72, "highest_plasma_frequency_eV": 3.97, "resistivity_times_mean_free_path_along_best_axis_1e-16_ohm_m2": 11.5, "resistivity_times_mean_free_path_along_worst_axis_1e-16_ohm_m2": 12.2, "spin_polarisation_of_current_percent": 28}, "ground_state": {"method": "r²SCAN", "program": "dft", "energy_above_hull_meV_per_atom": 163, "magnetic_order": "ferrimagnetic"}, "notes_on_the_results": {"notes": ["The plasma frequency is 3.97 eV in the ab plane and 3.72 along c, with a root mean square of 3.89.", "The resistivity times λ is 12.2 × 10⁻¹⁶ Ω m² in the ab plane and 11.5 along c, with a harmonic mean of 12.0.", "The mean plasma frequency is 3.11 eV for the majority spin and 2.34 eV for the minority spin, which add in squares. In these sums the two spins have 0.19 and 0.56 states per eV and atom, with root-mean-square velocities of 4.87 and 2.14 × 10⁵ m/s. With one relaxation time, the current's spin polarisation is 28%, in favour of the majority spin."]}, "run_times": {"this_property": ["r²SCAN single point with band energies, 5 runs (8 atoms, 864 k-points, spin-polarised): from 10 s (bands at 196 k-points) to 39 s (bands at 320 k-points) on 16 vCPUs, summing to 1.9 min.", "BoltzTraP2, band interpolation and Boltzmann transport, 3 runs (8 atoms, 22 bands): from 11 s (75 irreducible k-points) to 18 s (453 irreducible k-points) on 4 vCPUs (AMD EPYC), summing to 41 s.", "Together these used 32 vCPU-minutes."]}}